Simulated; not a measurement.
{"formula": "CaF2", "space_group": "P-62m", "property": "effective masses", "method": {"name": "r²SCAN without spin–orbit coupling or phonons, as the bare bands' conductivity masses, averaged over each edge's carriers at 300 K", "program": "The DFT code and BoltzTraP2 26.3.1", "known_error": "We have no test on bands as narrow as its holes', whose masses depend strongly on the functional, and whose real carriers often hop as small polarons, while in our tests the electrons' masses of 12 semiconductors were 8% off HSE06's."}, "notes": ["A carrier's mass is the harmonic mean over directions.", "The distance to the next band is the least at one k-point, among the states within 0.1 eV of the edge.", "The remaining notes are on the crystal's structure and ground state.", "The gap of a halide in r²SCAN is typically 25 to 35% too narrow, by our tests."], "structure": {"cell": {"a": 6.007, "c": 3.489}, "sites": [["Ca", "1a", 0, 0, 0], ["Ca", "2d", "1/3", "2/3", 0.5], ["F", "3f", 0.4107, 0, 0], ["F", "3g", 0.7422, 0, 0.5]], "relaxed_in": "r²SCAN", "starting_structure": "a calculated one from the Open Quantum Materials Database"}, "values": {"electron_mass_mₑ": 0.81, "electron_masses_by_direction_mₑ": {"in the ab plane": 0.96, "along c": 0.61}, "electron_density_of_states_mass_mₑ": 0.81, "effective_density_of_conduction_states_at_300_K_per_cm3": 1.8e+19, "conduction_bottom_at": "Γ", "distance_to_the_next_conduction_band_eV": 1.42, "hole_mass_mₑ": 7.4, "hole_masses_by_direction_mₑ": {"in the ab plane": 8.2, "along c": 6.2}, "hole_density_of_states_mass_mₑ": 33, "effective_density_of_valence_states_at_300_K_per_cm3": 4.8e+21, "valence_top_at": "L", "distance_to_the_next_valence_band_eV": 0.0}, "ground_state": {"method": "r²SCAN", "program": "dft", "energy_above_hull_meV_per_atom": 45, "magnetic_order": "none"}, "notes_on_the_results": {"notes": ["The valence band comes within 0.02 eV of its top at Γ too.", "The remaining notes are on the crystal's structure and ground state.", "The crystal lies 45 meV per atom above another structure of this formula, a measured one (COD 2300449) in space group Fm-3m."]}, "run_times": {"this_property": ["r²SCAN single point with band energies, 2 runs (9 atoms, 112 k-points): 9 s (bands at 56 k-points) and 11 s (bands at 186 k-points) on 4 vCPUs (AMD EPYC).", "r²SCAN single point with band energies, 3 runs (9 atoms, 112 k-points): from 7 s (bands at 247 k-points) to 13 s (bands at 320 k-points) on 16 vCPUs (AMD EPYC), summing to 29 s.", "BoltzTraP2, band interpolation and Boltzmann transport (9 atoms, 7 bands, 461 irreducible k-points): 11 s on 4 vCPUs (AMD EPYC).", "Together these used 9.8 vCPU-minutes."]}}